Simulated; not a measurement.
{"formula": "CdSiSb2", "space_group": "I-42d", "property": "point defect", "of": {"defect": "interstitial Si"}, "method": {"name": "HSE06 supercell at one k-point, with the atoms held where r²SCAN+rVV10 left them after a search in PBEsol, and corrected for its size", "program": "VASP 6.6.1, with our DFT code for the band gap and the permittivities, our DFT code for the step to the valence-band top, and pydefect 0.10.1 for the correction", "known_error": "This sort of defect wasn't checked systematically, but donors' levels deeper than 0.1 eV were 0.3 eV from measured ones on average, and anion vacancies' 0.5 eV. Any check of this hybrid's levels against measurement, here or in the notes, used r²SCAN's step from the supercell's highest filled level to the valence-band top. None was repeated with the hybrid's own step, which is used here. That step is calculated in our DFT code, and is taken to be the same in VASP."}, "notes": ["Charges from +4 to −2 were calculated, in a supercell of 48 atoms whose images lie 11.6 Å apart. There, at one mean-value k-point, away from Γ, VASP relaxed 27 defect structures with PBEsol, and then, with r²SCAN+rVV10, the best at each charge that the defect held. A relaxation stops, often at its first step in the second functional, once it is predicted to gain under 4 meV more in the first or 8 meV in the second, and that gain is counted. One that runs out of steps may have up to 50 meV left. The size correction (after Kumagai and Oba) uses a static permittivity of 16.0.", "Only its likeliest places were calculated, so a lower one may have been missed. Only the nearest neighbours are listed, so longer bonds may be left out.", "The remaining notes are on the crystal's structure and ground state.", "Without spin–orbit coupling, a narrow gap in r²SCAN+rVV10 of a compound of Sb, Te, Hg or Tl can be too wide as well as too narrow.", "With spin–orbit coupling a gap in r²SCAN+rVV10 is usually too narrow, so it needn't be nearer the real one than the gap without."], "values": {"host_band_gap_eV": 0.94, "stable_charges": [2, 0, -2], "further_charges_may_be_stable": true, "transition_levels": [{"charges": "+2/0", "above_valence_band_eV": 0.28, "below_conduction_band_eV": 0.66}, {"charges": "0/-2", "above_valence_band_eV": 0.85, "below_conduction_band_eV": 0.09}]}, "structure": {"cell": {"a": 6.318, "c": 11.984}, "sites": [["Cd", "4a", 0, 0, 0], ["Si", "4b", 0, 0, 0.5], ["Sb", "8d", 0.2788, 0.25, 0.125]], "relaxed_in": "r²SCAN+rVV10", "starting_structure": "a calculated one from the Alexandria database"}, "ground_state": {"method": "r²SCAN+rVV10", "program": "our DFT code", "energy_above_hull_meV_per_atom": 79, "magnetic_order": "none"}, "notes_on_the_results": {"notes": ["VASP then ran HSE06 on five of the defect's structures and on the perfect cell, with the atoms held. Those are the states that were stable in r²SCAN or might become so, and the hybrid hasn't tested any other charge. The valence-band top is the perfect cell's highest level, moved by HSE06's own step from its k-point to the true top, and the gap of 0.9 eV is HSE06's by our DFT code. These values leave out spin–orbit coupling, which narrows the ground state's gap by 0.14 eV. The step from the perfect cell's highest filled level to the valence-band top is 0.42 eV, by two HSE06 runs in our DFT code on r²SCAN+rVV10's structures: the perfect supercell at its one k-point, and the crystal's own cell on a k-mesh. Having only one k-point shifts that level, usually downwards through the exact exchange, and counting the step from it cancels that error.", "As the Fermi level rises through the gap, the defect's charge goes from +2 to 0, then −2. (+2/0) lies 0.28 eV above the valence-band top and 0.66 eV below the conduction-band bottom. It takes more than one electron at once (negative U), and there the charge +1 lies 0.14 eV higher. (0/−2) lies 0.85 eV above the valence-band top and 0.09 eV below the conduction-band bottom. It takes more than one electron at once, but there the charge −1 lies 0.04 eV higher, so near that a negative U isn't shown.", "Counting from the valence-band top, the study from r²SCAN+rVV10's energies, in the same gap, has (+2/0) at 0.22 eV; (0/−1) at 0.74 eV; (−1/−2) at 0.74 eV.", "At a charge of +2, it has 2 Si at 2.79 Å, 2 Cd at 2.81 to 2.85 Å and 6 Sb at 3.00 to 3.21 Å. At a charge of 0, it has 1 Si at 2.35 Å, 1 Sb at 2.50 Å and 2 Cd at 2.73 to 3.08 Å. At a charge of −2, it has 2 Si at 2.35 to 2.39 Å, 1 Sb at 2.54 Å and 1 Cd at 3.12 Å, and one Si atom has moved 1.5 Å towards it.", "At a charge of −2 at least one starting structure didn't settle, or rearranged the whole cell, and is left out. That near the valence-band top, and at so high a charge, (+2/0) may not lie in the gap at all, given the error of the correction for the cell's size. That near the conduction-band bottom, and at so high a charge, (0/−2) may not lie in the gap at all, given the error of the correction for the cell's size."]}, "run_times": {"this_property": ["Our DFT code, r²SCAN single point, 2 runs (8 atoms): 6 s (36 k-points) and 9 s (200 k-points) on 4 vCPUs (AMD EPYC).", "Our DFT code, r²SCAN single point with band energies, 2 runs (8 atoms, 5×5×5 k-mesh): 9 s (bands at 3 k-points) and 19 s (bands at 61 k-points) on 4 vCPUs (AMD EPYC).", "Our DFT code, HSE06 single point with band energies (8 atoms, 75 k-points, bands at 2 k-points): 62 s on 16 vCPUs (AMD EPYC).", "Our DFT code, r²SCAN single point with band energies (8 atoms, 75 k-points, bands at 4 k-points): 15 s on 4 vCPUs (Intel Xeon).", "Our DFT code, r²SCAN DFPT Γ-point phonons, permittivity and Born charges with their ground state (8 atoms, 200 k-points, further k-points of its own for the field's response): 1.9 min on 16 vCPUs (Intel Xeon).", "pydefect, finite-size charge corrections, 31 runs: 2 to 4 s each on 4 vCPUs (AMD EPYC), summing to 79 s.", "Our DFT code, HSE06 single point of the perfect supercell for the step to the valence-band top (48 atoms, 1 k-point): 27 s on 16 vCPUs (Intel Xeon).", "Our DFT code, HSE06 single point with band edges for the step to the valence-band top (8 atoms, 125 k-points): 28 s on 16 vCPUs (Intel Xeon).", "Its runs, timed or not, include those on the perfect crystal, and the semilocal search for the defect's structures."]}}